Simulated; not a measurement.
{"formula": "Sc4CoAl3", "space_group": "P4/mmm", "property": "orbital make-up of the electronic states", "method": {"name": "r²SCAN, with Löwdin's projections of the states", "program": "our DFT code", "known_error": "In our tests on 61 crystals, our DFT code and VASP agreed within 0.05 eV on a centre and 1 point on a share nine times in ten, but another choice of orbitals often changes a share by 10 to 60% of itself, and typically moves a centre by 0.1 eV, or by 0.3 for an early metal's d and 0.7 for a metal's p."}, "notes": ["Our DFT code projects the states on free atoms' orbitals, made orthogonal by Löwdin's method, and our own script averages over energy, so counts and shares are approximate.", "A shell's centre is the mean energy of the middle 80% of its filled states, over all its element's atoms, and its marks are the means around their 10% and 90% points. Its count includes its share of the bonds, so a formally empty shell has one too.", "Energies are from the Fermi level, and states are counted down to −12 eV, or −17 for Sc 3d and Al 3p. A shell may have gaps between its marks, so its centre is a mean and needn't be a level. Weight in a distant band can pull a mark far out, and the centre too.", "Densities of states are of both spins, and are converged to about 5%, except beside narrow peaks and in dips. Those at the Fermi level are averaged over about 0.1 eV, so beside a steep edge they take in its tail.", "The rest of the states lies in shells that aren't named, such as most elements' outer s, or in no orbital, as between the atoms. Most metals' empty p shells aren't projected on, so their neighbours' counts and shares take in part of that weight.", "The d shell of Sc is wide enough to take in part of the neighbours' states, so its weight in the filled states and at the Fermi level can be too high.", "The remaining notes are on the crystal's structure and ground state.", "r²SCAN can give a metal moments that are too large, or that the real one lacks, and can choose the wrong order."], "caution": "The crystal's structure or ground state is in some doubt; see the notes after the results.", "structure": {"cell": {"a": 3.28, "c": 13.658}, "sites": [["Sc", "2g", 0, 0, 0.1091], ["Sc", "2g", 0, 0, 0.3692], ["Co", "1c", 0.5, 0.5, 0], ["Al", "1d", 0.5, 0.5, 0.5], ["Al", "2h", 0.5, 0.5, 0.2392]], "relaxed_in": "r²SCAN", "starting_structure": "a calculated one from the Alexandria database"}, "values": {"filled_shells": {"Sc 3d": {"electrons_per_atom": 2.0, "centre_eV": -1.8, "lower_mark_eV": -4.4, "upper_mark_eV": -0.4}, "Co 3d": {"electrons_per_atom": 7.8, "centre_eV": -2.15, "lower_mark_eV": -3.3, "upper_mark_eV": -1.2}, "Al 3p": {"electrons_per_atom": 2.4, "centre_eV": -2.55, "lower_mark_eV": -5.7, "upper_mark_eV": -0.8}}, "states_at_the_fermi_level_per_eV_per_atom": 0.36, "mean_states_per_eV_per_atom_in_ranges_from_the_fermi_level": {"−1.5 to 0 eV": 0.66, "−0.3 to 0 eV": 0.38, "0 to 0.3 eV": 0.36, "0 to 1.5 eV": 0.83}, "shares_at_the_fermi_level_percent": {"Sc 3d": 68, "Al 3p": 16, "Co 3d": 5, "the rest": 12}, "states_at_the_fermi_level_per_eV_per_atom_of_its_element": {"Sc 3d": 0.5, "Co 3d": 0.15, "Al 3p": 0.15}}, "ground_state": {"method": "r²SCAN", "program": "our DFT code", "energy_above_hull_meV_per_atom": 0, "magnetic_order": "ferromagnetic", "kind_of_order_is_decided_in_this_method": false}, "notes_on_the_results": {"notes": ["Within 1.5 eV of the Fermi level the density of states, per eV and atom and averaged over about 0.1 eV, is highest (1.54) at the upper end of that range. Within 1.5 eV of the Fermi level it is lowest (0.36) at +0.15 eV.", "The remaining notes are on the crystal's structure and ground state.", "The magnetic order is undecided, since the lowest states are too close to rank with confidence."]}, "run_times": {"this_property": ["Our DFT code, r²SCAN single point with density of states (8 atoms, 363 k-points, 2,000-point k-mesh for the density of states, spin-polarised): 23 s on 16 vCPUs (AMD EPYC)."]}}